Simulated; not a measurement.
{"formula": "Mn3Sn2", "space_group": "R-3m", "property": "Bader charges", "method": {"name": "r²SCAN, with Bader's analysis of the density", "program": "our DFT code", "known_error": "In our tests on over 100 crystals, our DFT code's and VASP's mean charges of an element differed by 0.01 e in the median, and by about 0.3 e at most, in perchlorates, where our DFT code's match a calculation with all the electrons."}, "notes": ["Sites are numbered by element in the order of the structure's list, and are given only where an element's atoms differ by 0.05 e or more.", "A Bader charge is not an oxidation state: in a salt it's usually smaller, and in an alloy it also counts how the atoms share the space.", "Our own script averages the atoms' charges, and gives any maximum of the density on a bond between two like atoms of a non-metal or metalloid to those atoms.", "Electrons between the atoms, as in an electride, count as an atom's unless the density has a maximum there.", "The values leave out spin–orbit coupling.", "The remaining notes are on the crystal's structure and ground state.", "r²SCAN can give a metal moments that are too large, or that the real one lacks, and can choose the wrong order.", "r²SCAN's large moments on Mn made several metals' volumes over 5% too large in our tests."], "caution": "The crystal's structure or ground state is in some doubt; see the notes after the results.", "structure": {"cell": {"a": 5.598, "c": 20.793}, "sites": [["Mn", "18h", 0.1637, 0.8363, 0.4436], ["Sn", "6c", 0, 0, 0.1103], ["Sn", "6c", 0, 0, 0.3316]], "relaxed_in": "r²SCAN", "starting_structure": "a guess, made by putting other elements into another crystal's structure, and relaxing or resizing it with learned potentials"}, "values": {"mean_charges_e": {"Mn": 0.27, "Sn": -0.4}, "charges_of_unlike_sites_e": {"Sn1": -0.48, "Sn2": -0.32}, "mean_basin_volumes_Å3": {"Mn": 14.0, "Sn": 26.1}}, "ground_state": {"method": "r²SCAN", "program": "our DFT code", "energy_above_hull_meV_per_atom": 8, "magnetic_order": "antiferromagnetic"}, "notes_on_the_results": {"notes": ["The remaining notes are on the crystal's structure and ground state.", "The crystal lies 8 meV per atom above another structure of this formula, one from the Materials Project in space group Pnma.", "In its magnetic order, a distortion strains the crystal by up to 1.5% and shifts atoms by up to 0.05 Å, which is averaged out in the structure that is given."]}, "run_times": {"this_property": ["Our DFT code, r²SCAN single point with Bader charges (20 atoms, 240 k-points, spin-polarised): 2.0 min on 16 vCPUs (AMD EPYC)."]}}